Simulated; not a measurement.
{"formula": "Dy2Tc2O7", "space_group": "Fd-3m", "property": "Bader charges", "method": {"name": "r²SCAN, with Bader's analysis of the density", "program": "our DFT code", "known_error": "In our tests on ten compounds of lanthanides with 4f in the core, our DFT code's charge on the lanthanide was 0.03 to 0.08 e higher than VASP's, and no other element's differed by more."}, "notes": ["Sites are numbered by element in the order of the structure's list, and are given only where an element's atoms differ by 0.05 e or more.", "A Bader charge is not an oxidation state: in a salt it's usually smaller, and in an alloy it also counts how the atoms share the space.", "Our own script averages the atoms' charges, and gives any maximum of the density on a bond between two like atoms of a non-metal or metalloid to those atoms.", "The remaining notes are on the crystal's structure and ground state.", "Dy is calculated as trivalent, with its 4f electrons held in the core, so their moment and levels are left out. Its PAW file is pslibrary's, regenerated with an added f projector that was set by agreement with VASP.", "r²SCAN can choose the wrong magnetic order, or give one to a crystal that really has none."], "caution": "The crystal's structure or ground state is in some doubt; see the notes after the results.", "values": {"mean_charges_e": {"Dy": 2.23, "Tc": 2.14, "O": -1.25}, "charges_of_unlike_sites_e": {"O1": -1.42, "O2": -1.22}, "mean_basin_volumes_Å3": {"Dy": 13.1, "Tc": 10.9, "O": 12.1}}, "structure": {"origin_choice": 2, "cell": {"a": 10.21}, "sites": [["Dy", "16c", 0, 0, 0], ["Tc", "16d", 0.5, 0.5, 0.5], ["O", "8a", 0.125, 0.125, 0.125], ["O", "48f", 0.4132, 0.125, 0.125]], "relaxed_in": "r²SCAN", "starting_structure": "a calculated one from the Materials Project"}, "ground_state": {"method": "r²SCAN", "program": "our DFT code", "energy_above_hull_meV_per_atom": 0, "magnetic_order_without_4f_moments": "antiferromagnetic"}, "notes_on_the_results": {"notes": ["The remaining notes are on the crystal's structure and ground state.", "In its magnetic order, a distortion shifts atoms by up to 0.01 Å, which is averaged out in the structure that is given.", "Without a U, the gap in r²SCAN of a compound with moments on an open d shell can be several times too narrow."]}, "run_times": {"this_property": ["Our DFT code, r²SCAN single point with Bader charges (44 atoms, 72 k-points, spin-polarised): 90 s on 16 vCPUs (AMD EPYC)."]}}